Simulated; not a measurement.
{"formula": "ZnSb", "space_group": "Pbca", "property": "the elastic constants, and the bulk, shear and Young's moduli", "method": {"name": "small strains, starting from the crystal as relaxed in r²SCAN+D4", "program": "our DFT code", "run_in": "r²SCAN+D4", "as_run": ["Our DFT code strained the relaxed crystal, in r²SCAN+D4."], "in_general": "The cell is strained slightly along each independent direction, its atoms are relaxed, and the elastic constants are read from the stresses, in the ground state's own method and magnetic order. The moduli are Hill's means for a dense polycrystal at 0 K. They say how a perfect crystal gives at first, and nothing of when it yields or breaks. Our DFT code, VASP or ABINIT gives the forces and stresses, and our own scripts fit the constants to them. Outside our DFT code they also relax the atoms, and they correct VASP's stress for its cutoff."}, "notes": ["Our DFT code strained the relaxed crystal, in r²SCAN+D4."], "structure": {"cell": {"a": 6.188, "b": 7.694, "c": 8.096}, "sites": [["Zn", "8c", 0.0372, 0.1043, 0.127], ["Sb", "8c", 0.1421, 0.5836, 0.8912]], "relaxed_in": "r²SCAN+D4", "starting_structure": "a measured one from the Crystallography Open Database"}, "values": {"bulk_modulus_in_GPa": 58, "shear_modulus_in_GPa": 36, "Young's_modulus_in_GPa": 89}, "notes_on_the_results": {"notes": ["Elastic constants in GPa (atoms relaxed under strains of about 1%, x along a and y in the plane of a and b): C₁₁ = 104, C₁₂ = 34.1, C₁₃ = 34.3, C₂₂ = 115, C₂₃ = 30.3, C₃₃ = 104, C₄₄ = 23.2, C₅₅ = 48.7, C₆₆ = 38.8.", "A polycrystal, by Hill's mean: bulk modulus 57.8 GPa, shear modulus 36.0 GPa, Young's modulus 89.3 GPa, Poisson's ratio 0.24.", "A scan of these strained cells with the program dftd4 found no sharp step in D4."]}, "run_times": {"this_calculation": ["Our DFT code, r²SCAN+D4 relaxation in a fixed cell for the elastic constants, 7 runs (16 atoms, 160 k-points): from 54 s (3 steps) to 2.3 min (6 steps) on 16 vCPUs, summing to 9.5 min.", "dftd4, D4 dispersion coefficients under strain (16 atoms): 1 s on 4 vCPUs (AMD EPYC).", "Together these used 2.5 vCPU-hours."]}}